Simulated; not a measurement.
{"subject": "α-Ga₂O₃ with Sb on 3.12% of the Ga sites (1.3×10²¹ cm⁻³)", "series": ["Dopants on 3.12% of the Ga sites of α-Ga₂O₃ (1.3×10²¹ cm⁻³)", "Sb on Ga in α-Ga₂O₃"], "host": {"name": "α-Ga₂O₃", "space_group": "R-3c", "conventional_vectors_ang": {"a": [4.986, 0.0, 0.0], "b": [-2.493, 4.318, 0.0], "c": [0.0, 0.0, 13.444]}, "about": "Its lattice was relaxed beforehand in our DFT code, with r²SCAN.", "conduction_edge_at": "Γ", "valence_edge_at": "0.45 of the way from Γ to X"}, "cell": {"about": "One neutral dopant in a periodic cell with the undoped lattice, so the dopants form an ordered array, all of them substitutional, with no pairs, clusters or compensating defects. It doesn't show whether so much can be dissolved, or how much of it would be active in a real sample. In particular, one neutral dopant can't form a negative DX centre by taking another's electron.", "formula": "Ga31O48Sb", "nearest_dopants_apart_ang": 10.0, "vectors_ang": [[4.986, 8.635, 0.0], [4.986, -8.635, 0.0], [-4.986, -2.878, -8.962]]}, "structure": {"method": "r²SCAN in VASP 6.6.1 (our patched build), on a k-mesh of 3×3×3, through Γ, with our own optimiser. PBEsol first relaxed 6 starts with no symmetry in a cell of 80 atoms: the dopant on its site, with its neighbours moved out or in, with a bond broken in either of two ways, and shaken. r²SCAN then relaxed the lowest few there, each with the symmetry that it nearly had, and the best once more with no symmetry and a bond stretched. That search was repeated in a cell of 40 atoms, where free electrons cost more, and its best form, if new, was tried too. A form with less symmetry is taken only if it's lower by about 0.03 eV. In r²SCAN, a dopant whose valence differs from the replaced atom's began with a moment, and unless one is given lost it, or was lower without it. A hybrid's own relaxation, which wasn't run, might trap a carrier that this leaves free.", "known_error": "The search can miss a lower form for a dopant with two or more spare electrons. ", "site": "Ga site, beside 6 O", "point_group": "3", "keeps_the_site's_symmetry": true, "dopant's_move_ang": 0.2, "bonds_ang": ["O 2.153", "O 2.153", "O 2.153", "O 2.251", "O 2.251", "O 2.251"], "the_replaced_atom's_bonds_ang": ["O 1.927", "O 1.927", "O 1.927", "O 2.071", "O 2.071", "O 2.071"], "atoms_near_the_dopant_ang": ["Sb 0.000 0.000 0.000", "O -2.053 0.125 -0.635", "O 1.135 1.715 -0.635", "O 0.918 -1.841 -0.635", "O -0.741 -1.361 1.632", "O -0.808 1.322 1.632", "O 1.549 0.039 1.632", "Ga 0.000 0.000 3.024", "Ga 2.548 1.500 0.800", "Ga -2.573 1.456 0.800", "Ga 0.026 -2.956 0.800", "O -1.497 -2.868 -0.624", "O -1.735 2.731 -0.624", "O 3.232 0.137 -0.624", "Ga -2.545 -1.490 -1.484", "Ga -0.018 2.949 -1.484", "Ga 2.563 -1.459 -1.484", "O 1.726 -0.125 -2.825", "O -0.755 1.557 -2.825", "O -0.971 -1.432 -2.825", "Ga 2.498 1.484 -2.052", "Ga -2.534 1.422 -2.052", "Ga 0.036 -2.906 -2.052", "Ga 0.000 0.000 -3.675", "Ga -2.496 -1.444 2.433", "Ga -0.003 2.883 2.433", "Ga 2.498 -1.439 2.433", "O -3.498 -0.004 1.639", "O 1.745 3.031 1.639", "O 1.753 -3.027 1.639"]}, "lattice_strain": {"method": "r²SCAN in VASP 6.6.1 (our patched build): the doped cell's stress, less the undoped cell's and corrected for the plane waves' cutoff and the forces left on its atoms, over the host's stiffness. This is the strain that would free the cell, to first order, averaged over the dopant's orientations. It includes the free carriers' own effect. The bands below are at the undoped lattice, and the gap's further change is the undoped host's under this strain, in r²SCAN.", "known_error": "Against measured lattices, for 17 dopants in Si, Ge, diamond, GaAs, GaSb and two oxides, the median error in the strain over the dopants' density was 0.25 Å³, or 9%, with every sign right, which passed our check. In those oxides, Nb's in SrTiO₃ was 1% too large, and Sn's in In₂O₃ 37% too small. It has no layered host.", "mean_linear_strain_percent": 0.504, "by_axis_percent": {"across c": 0.694, "along c": 0.124}, "linear_strain_over_the_dopants'_density_ang3": 3.89, "gap's_further_change_eV": -0.177}, "bands": {"method": "Each method is a self-consistent run in VASP 6.6.1 (our patched build) on the structure above, with a Gaussian smearing of 0.08 eV and no spin–orbit coupling. Our own script unfolds its orbitals by projecting them on the host's Bloch states. A doped cell's band edge is where most of the weight of the host's edge state has gone, so the dopant's own states may lie in the gap beyond it. Where the dopant splits degenerate states, an edge or valley is the mean of those that fold onto one k-point of the cell. Changes are from the same cell with no dopant, and an edge's own shift is against the mean potential at the cores of the host's atoms beyond the dopant's neighbours. A share on an atom is that of the weight within all the atoms' spheres. Carriers count as free where over half of their orbital (or 35%, if that gives a whole number of them) lies on the host's few states nearest the edge, or nearly all on its nearest dozen, and the edge itself holds some. Two filled orbitals that share one such state evenly count as one. The plane waves reach 430 eV, with the PAW files Ga_d_GW, O_GW and Sb_GW. Levels are from the doped cell's valence edge, and their ranges are over the k-points that were run. The dopant's own are the states with over a quarter of their weight on it, within the energies that were looked at. For these levels, an edge that isn't well defined is taken as the undoped cell's, aligned by the potential at the cores, or, in a cell with no free carriers or partly filled band, as its lowest empty level, if that is higher.", "known_error": "Which of a dopant's carriers are bound, and its own levels, weren't checked against measurements, and one dopant in a cell can't be a mixture of charge states. Mo on 6.25% of In₂O₃'s In sites has no free electrons here in HSE06, though measured Mo-doped films have 2 to 5×10²⁰ cm⁻³. In our tests on F in ZnO and Al in Si, a cutoff of 620 eV with finer grids moved the meta-GGAs' change of gap, Fermi level and mass by at most 1%. For Al in 54 atoms of Si, a finer k-mesh moved HSE06's by 3%, 1% and under 1%. The array's shape matters. For 147 dopants in two shapes of cell, scaled to one concentration, r²SCAN's change of gap differed by a median of 0.012 eV (28% of it), and for one in ten by over 0.04 eV, or more than its own size. ", "HSE06, a screened hybrid": {"k_mesh": "2×2×2, shifted off Γ", "spin": "It was run without spin.", "outcome": "It gives no free carriers.", "undoped_gap_eV": 4.616, "conduction_edge": {"note": "It isn't well defined, since the dopant spreads its weight over levels that lie well apart.", "split_between": [{"shift_eV": -1.951, "weight_percent": 24}, {"shift_eV": 0.363, "weight_percent": 75}]}, "valence_edge": {"shift_eV": -0.017, "weight_kept_percent": 95, "on_the_dopant_percent": 0.5}, "gap_between_the_cell's_filled_and_empty_bands_at_the_k_points_run_eV": 2.046, "conduction_band_at_the_level_that_one_electron_for_each_dopant_would_reach": {"slope_over_the_undoped_band's": 0.94, "with_only_the_seven_nearest_put_down_to_the_array": 0.92, "with_the_array's_own_slowing": 0.86, "weight_kept_percent": 87, "on_the_dopant_percent": 2.4, "mostly_in_its_shell": "p", "on_the_replaced_atom_when_undoped_percent": 1.6}, "impurity_bands_in_the_gap": [{"mean_eV": 2.89, "range_eV": [2.68, 2.95], "filled_percent": 100, "on_the_dopant_percent": 36, "on_its_neighbours_percent": 52, "can_hold_electrons": 2}], "dopant's_own_levels": [{"shell": "s", "lies": "in the gap", "mean_eV": 2.89, "range_eV": [2.77, 2.94], "filled_percent": 100, "on_the_dopant_percent": 36}], "energies_looked_at_eV": [-1.1, 8.5]}, "r²SCAN, a meta-GGA": {"k_mesh": "3×3×3, through Γ", "spin": "It was run without spin.", "outcome": "It gives no free carriers.", "undoped_gap_eV": 3.513, "conduction_edge": {"note": "It isn't well defined, since the dopant spreads its weight over levels that lie well apart.", "split_between": [{"shift_eV": -1.177, "weight_percent": 35}, {"shift_eV": 0.423, "weight_percent": 64}]}, "valence_edge": {"shift_eV": -0.016, "weight_kept_percent": 95, "on_the_dopant_percent": 0.5}, "gap_between_the_cell's_filled_and_empty_bands_at_the_k_points_run_eV": 1.27, "conduction_band_at_the_level_that_one_electron_for_each_dopant_would_reach": {"slope_over_the_undoped_band's": 0.94, "with_only_the_seven_nearest_put_down_to_the_array": 0.92, "with_the_array's_own_slowing": 0.85, "weight_kept_percent": 86, "on_the_dopant_percent": 2.4, "mostly_in_its_shell": "p", "on_the_replaced_atom_when_undoped_percent": 1.6}, "impurity_bands_in_the_gap": [{"mean_eV": 2.62, "range_eV": [2.35, 2.68], "filled_percent": 100, "on_the_dopant_percent": 34, "on_its_neighbours_percent": 52, "can_hold_electrons": 2}], "dopant's_own_levels": [{"shell": "s", "lies": "in the gap", "mean_eV": 2.62, "range_eV": [2.35, 2.68], "filled_percent": 100, "on_the_dopant_percent": 34}], "energies_looked_at_eV": [-1.2, 7.5]}, "TASK, a meta-GGA made for band gaps": {"k_mesh": "3×3×3, through Γ", "spin": "It was run without spin.", "outcome": "It gives no free carriers.", "undoped_gap_eV": 4.579, "conduction_edge": {"note": "It isn't well defined, since the dopant spreads its weight over levels that lie well apart.", "split_between": [{"shift_eV": -1.868, "weight_percent": 22}, {"shift_eV": 0.32, "weight_percent": 77}]}, "valence_edge": {"shift_eV": -0.011, "weight_kept_percent": 95, "on_the_dopant_percent": 0.6, "split_between": [{"shift_eV": -0.084, "weight_percent": 9}, {"shift_eV": 0.004, "weight_percent": 83}]}, "gap_between_the_cell's_filled_and_empty_bands_at_the_k_points_run_eV": 1.956, "conduction_band_at_the_level_that_one_electron_for_each_dopant_would_reach": {"slope_over_the_undoped_band's": 0.94, "with_only_the_seven_nearest_put_down_to_the_array": 0.93, "with_the_array's_own_slowing": 0.87, "weight_kept_percent": 88, "on_the_dopant_percent": 2.1, "mostly_in_its_shell": "p", "on_the_replaced_atom_when_undoped_percent": 1.7}, "impurity_bands_in_the_gap": [{"mean_eV": 2.9, "range_eV": [2.72, 2.95], "filled_percent": 100, "on_the_dopant_percent": 35, "on_its_neighbours_percent": 54, "can_hold_electrons": 2}], "dopant's_own_levels": [{"shell": "s", "lies": "in the gap", "mean_eV": 2.9, "range_eV": [2.72, 2.95], "filled_percent": 100, "on_the_dopant_percent": 35}, {"shell": "p", "lies": "in the conduction band", "mean_eV": 7.23, "range_eV": [7.02, 7.39], "filled_percent": 0, "on_the_dopant_percent": 37}], "energies_looked_at_eV": [-1.2, 8.4]}, "LAK, a meta-GGA made for gaps and bonding": {"k_mesh": "3×3×3, through Γ", "spin": "It was run without spin.", "outcome": "It gives no free carriers.", "undoped_gap_eV": 3.834, "conduction_edge": {"note": "It isn't well defined, since the dopant spreads its weight over levels that lie well apart.", "split_between": [{"shift_eV": -1.315, "weight_percent": 32}, {"shift_eV": 0.404, "weight_percent": 68}]}, "valence_edge": {"shift_eV": -0.016, "weight_kept_percent": 95, "on_the_dopant_percent": 0.5}, "gap_between_the_cell's_filled_and_empty_bands_at_the_k_points_run_eV": 1.42, "conduction_band_at_the_level_that_one_electron_for_each_dopant_would_reach": {"slope_over_the_undoped_band's": 0.94, "with_only_the_seven_nearest_put_down_to_the_array": 0.93, "with_the_array's_own_slowing": 0.86, "weight_kept_percent": 86, "on_the_dopant_percent": 2.4, "mostly_in_its_shell": "p", "on_the_replaced_atom_when_undoped_percent": 1.7}, "impurity_bands_in_the_gap": [{"mean_eV": 2.78, "range_eV": [2.54, 2.83], "filled_percent": 100, "on_the_dopant_percent": 36, "on_its_neighbours_percent": 52, "can_hold_electrons": 2}], "dopant's_own_levels": [{"shell": "s", "lies": "in the gap", "mean_eV": 2.78, "range_eV": [2.54, 2.83], "filled_percent": 100, "on_the_dopant_percent": 36}, {"shell": "p", "lies": "in the conduction band", "mean_eV": 6.87, "range_eV": [6.56, 7.15], "filled_percent": 0, "on_the_dopant_percent": 30}], "energies_looked_at_eV": [-1.2, 7.8]}, "agreement": "The methods agree on the number of free carriers."}, "run_times": ["PBEsol relaxation of a doped cell in VASP, 12 runs (40 to 80 atoms): 67 to 858 s each on 8 vCPUs (AMD EPYC, Intel Xeon).", "r²SCAN relaxation of a doped cell in VASP, 7 runs (40 to 80 atoms): 473 to 3,906 s each on 32 vCPUs (AMD EPYC, Intel Xeon).", "r²SCAN bands of the doped cell in VASP (80 atoms): 569 s on 32 vCPUs (AMD EPYC).", "r²SCAN bands of the undoped cell in VASP (80 atoms): 609 s on 32 vCPUs (AMD EPYC).", "TASK bands of the doped cell in VASP (80 atoms): 811 s on 32 vCPUs (AMD EPYC).", "TASK bands of the undoped cell in VASP (80 atoms): 518 s on 32 vCPUs (AMD EPYC).", "LAK bands of the doped cell in VASP (80 atoms): 603 s on 32 vCPUs (AMD EPYC).", "LAK bands of the undoped cell in VASP (80 atoms): 775 s on 32 vCPUs (Intel Xeon).", "HSE06 bands of the doped cell in VASP (80 atoms): 5,847 s on 32 vCPUs (Intel Xeon).", "HSE06 bands of the undoped cell in VASP (80 atoms): 6,828 s on 32 vCPUs (AMD EPYC).", "r²SCAN stress of the doped cell in VASP (80 atoms): 1,508 s on 16 vCPUs (AMD EPYC).", "r²SCAN stress of the undoped cell in VASP (80 atoms): 972 s on 16 vCPUs (AMD EPYC)."]}